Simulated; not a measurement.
{"formula": "V4Ir2CN", "space_group": "P-3m1", "property": "optical response and colour of a metal", "method": {"name": "r²SCAN", "program": "dft", "known_error": "In our tests on 21 metals, its reflectance near 633 nm missed the measured one by 4 percentage points in the median, but by 19 to 28 in copper, TiN and AuAl₂, and in an earlier test by 38 in VN."}, "notes": ["The spectrum is that of independent particles, without local fields or spin–orbit coupling. The free electrons' damping isn't calculated, but taken as 0.1 eV. The transitions between bands are smeared by 0.1 eV, and their lifetimes, which would smooth peaks and dips, are left out.", "A reflectance is a flat surface's at normal incidence, and the colour is that of its mirror reflection in daylight. They and ε are means over polarisations. The film is free-standing and has that mean ε, and the sunlight is AM1.5G. The sphere is far smaller than the wavelength, and a value for a range is a mean over photon energy.", "The lowest plasmon is taken as the first energy at which ε₁ rises through zero with an ε₂ under 2, or under 5 if that zero is sharp. The strongest peak of energy loss can lie far higher. Over 8 eV ε₁ often grazes zero, so the plasmon can be many eV wide, and another zero could have counted. Its energy hasn't been tested against measurement."], "structure": {"cell": {"a": 2.839, "c": 12.948}, "sites": [["V", "2d", "1/3", "2/3", 0.0877], ["V", "2d", "1/3", "2/3", 0.415], ["Ir", "2d", "1/3", "2/3", 0.7484], ["C", "1a", 0, 0, 0], ["N", "1b", 0, 0, 0.5]], "relaxed_in": "r²SCAN", "starting_structure": "a calculated one, made by putting other elements into a structure from the Materials Project or the Crystallography Open Database and relaxing it with the learned potential PET-OMat"}, "values": {"unscreened_plasma_energy_of_free_electrons_eV": 4.81, "least_unscreened_plasma_energy_over_polarisations_eV": 3.49, "polarisation_of_plasmon_and_onset": "across c", "lowest_plasmon_eV": 12.25, "interband_onset_eV": null, "reflectance_percent": {"450 nm": 64, "550 nm": 68, "633 nm": 67, "650 nm": 66}, "permittivity_at_633_nm": {"ε1": -3.6, "ε2": 43}, "interband_ε2": {"0.5 eV": 81, "0.75 eV": 53, "1 eV": 52, "1.25 eV": 46, "1.5 eV": 39, "2 eV": 43, "3 eV": 18, "5 eV": 11}, "plasmonic_quality_−ε1/ε2_at_633_nm": 0.08, "colour_CIELAB": {"L*": 86, "a*": -1, "b*": 3, "C*": 3}, "sunlight_absorbed_by_an_opaque_piece_percent": 33, "daylight_through_a_10_nm_film_percent": 11, "width_of_hyperbolic_range_eV": 0.0, "absorption_of_a_small_sphere_in_water_um2_per_um3": {"400 to 700 nm": 9.5, "700 to 1350 nm": 3.1}, "mean_interband_ε2_from_800_to_2500_nm": 52}, "ground_state": {"method": "r²SCAN", "program": "dft", "energy_above_hull_meV_per_atom": 25, "magnetic_order": "none"}, "notes_on_the_results": {"notes": ["The free electrons' plasma energy is 4.81 eV (5.3 across c and 3.5 along c). The plasmon is given for light polarised across c, where the crystal conducts best. That polarisation's ε₁ first rises through zero at 0.85 eV, but with an ε₂ of 60 that is too damped to count as a plasmon. The lowest zero that is sharp, or has little loss, is the plasmon at 12.25 eV.", "For light polarised across c, the ε₂ of the transitions between bands is already over 1 at 0.3 eV, the lowest energy that is looked at, so no onset is given. A clear window, in which it stays under 1 just above the plasmon, is looked for only where the plasmon lies under 5 eV.", "The absorption of a small sphere of it in water has no strong, clear peak between 0.5 and 5 eV, but rises to 52 μm² per μm³ by 5 eV. The sphere's plasmon needs ε₁ near −3.5 and a small ε₂.", "From 1.09 eV to 1.51 eV, ε₁ is negative for one polarisation and positive for another, and that is the widest of several such stretches. But to count as hyperbolic it has to be larger in size than ε₂ in both, and no such range is 0.05 eV wide. Within that stretch it comes nearest at 1.24 eV, where ε is −10 + 54i across c and 11 + 36i along c."]}, "run_times": {"this_property": ["r²SCAN single point with independent-particle optics (8 atoms, 900 k-points, 113 bands, k·p interpolation between the k-points): 81 s on 4 vCPUs (AMD EPYC)."]}}